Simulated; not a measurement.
{"series": "Adatoms on Cu(111) with Au in a quarter of its top layer", "what_changes": "the adatom", "about": "These values are gathered from the members' own records, and the series may have further members that aren't given here. A pair of members is compared in the methods that have both. The methods disagree on it if two put it in opposite orders, each by more than any stated margin, and it's otherwise too close to tell if one is within that margin. Signs are counted likewise. A percentage is null where the mean size is within the margin. Agreement between methods doesn't show that they're right.", "quantities": [{"quantity": "barrier for hopping, in the easiest direction, in eV", "methods_and_checks": ["Plane-wave PAW in the DFT code. Sites and paths were searched on a learned potential that was corrected to each member's first method, and were converged in every semilocal one, while any hybrid's values are single points. A barrier for hopping is the highest saddle on the lowest route that was found from the adatom's lowest site to a copy of it, less that site's energy. On flat faces, mostly of metals, r²SCAN+rVV10's barriers have a median error of 26% against 87 measurements, which misses our mark of 20%. No strained, capped, alloyed or partly covered metal was among them."], "members": [{"member": "Co", "r²SCAN+rVV10": 0.294, "PBEsol": 0.318, "RPBE": 0.244}, {"member": "Cu", "r²SCAN+rVV10": 0.284, "PBEsol": 0.271, "RPBE": 0.209}, {"member": "Mo", "note": "Its own record lists a doubt.", "r²SCAN+rVV10": 0.175, "PBEsol": 0.193, "RPBE": 0.163}, {"member": "Ru", "r²SCAN+rVV10": 0.329, "PBEsol": 0.314, "RPBE": 0.324}, {"member": "W", "r²SCAN+rVV10": 0.201, "PBEsol": 0.217, "RPBE": 0.194}], "agreement": {"margin": 0.02, "all methods": {"on_each_member's_sign": {"agree": 5, "disagree": 0}, "on_each_pair's_order": {"agree": 7, "disagree": 0, "too_close_to_tell": 3}}, "PBEsol against r²SCAN+rVV10": {"on_each_member's_sign": {"agree": 5, "disagree": 0}, "on_each_pair's_order": {"agree": 8, "disagree": 0, "too_close_to_tell": 2}, "mean_difference": 0.006, "mean_absolute_difference_as_percent_of_the_mean_size": 6.7, "mean_absolute_difference_in_changes_between_members_as_percent_of_their_mean_size": 27.2}, "RPBE against r²SCAN+rVV10": {"on_each_member's_sign": {"agree": 5, "disagree": 0}, "on_each_pair's_order": {"agree": 8, "disagree": 0, "too_close_to_tell": 2}, "mean_difference": -0.0298, "mean_absolute_difference_as_percent_of_the_mean_size": 11.6, "mean_absolute_difference_in_changes_between_members_as_percent_of_their_mean_size": 45.6}}}, {"quantity": "adsorption energy, in eV", "methods_and_checks": ["Plane-wave PAW in the DFT code. Sites and paths were searched on a learned potential that was corrected to each member's first method, and were converged in every semilocal one, while any hybrid's values are single points. An adsorption energy is from the clean slab and the free atom, and is negative where the atom binds. Against 26 measured adsorption energies of metal atoms, nearly all on metals, r²SCAN+rVV10's median error is 26% (0.53 eV; always guessing the measured median gives 15%), and it binds too strongly in 21. That misses our mark of 10%."], "members": [{"member": "Co", "r²SCAN+rVV10": -3.131, "PBEsol": -3.292, "RPBE": -2.343}, {"member": "Cu", "r²SCAN+rVV10": -3.135, "PBEsol": -3.056, "RPBE": -2.243}, {"member": "Mo", "note": "Its own record lists a doubt.", "r²SCAN+rVV10": -2.597, "PBEsol": -2.928, "RPBE": -2.037}, {"member": "Ru", "r²SCAN+rVV10": -3.461, "PBEsol": -3.888, "RPBE": -2.701}, {"member": "W", "r²SCAN+rVV10": -3.164, "PBEsol": -3.642, "RPBE": -2.59}], "agreement": {"margin": 0.02, "all methods": {"on_each_member's_sign": {"agree": 5, "disagree": 0}, "on_each_pair's_order": {"agree": 9, "disagree": 0, "too_close_to_tell": 1}}, "PBEsol against r²SCAN+rVV10": {"on_each_member's_sign": {"agree": 5, "disagree": 0}, "on_each_pair's_order": {"agree": 9, "disagree": 0, "too_close_to_tell": 1}, "mean_difference": -0.264, "mean_absolute_difference_as_percent_of_the_mean_size": 9.5, "mean_absolute_difference_in_changes_between_members_as_percent_of_their_mean_size": 78.4}, "RPBE against r²SCAN+rVV10": {"on_each_member's_sign": {"agree": 5, "disagree": 0}, "on_each_pair's_order": {"agree": 9, "disagree": 0, "too_close_to_tell": 1}, "mean_difference": 0.715, "mean_absolute_difference_as_percent_of_the_mean_size": 23.1, "mean_absolute_difference_in_changes_between_members_as_percent_of_their_mean_size": 49.9}}}, {"quantity": "barrier for exchange with a surface atom, in eV", "methods_and_checks": ["Plane-wave PAW in the DFT code. Sites and paths were searched on a learned potential that was corrected to each member's first method, and were converged in every semilocal one, while any hybrid's values are single points. In an exchange the adatom takes a surface atom's place, and that atom becomes the adatom. On flat faces, mostly of metals, r²SCAN+rVV10's barriers have a median error of 26% against 87 measurements, which misses our mark of 20%. No strained, capped, alloyed or partly covered metal was among them."], "members": [{"member": "Mo", "note": "Its own record lists a doubt.", "r²SCAN+rVV10": 1.066, "PBEsol": 0.884, "RPBE": 0.806}, {"member": "W", "r²SCAN+rVV10": 0.752, "PBEsol": 0.697, "RPBE": 0.614}], "agreement": {"margin": 0.02, "all methods": {"on_each_member's_sign": {"agree": 2, "disagree": 0}, "on_each_pair's_order": {"agree": 1, "disagree": 0}}, "PBEsol against r²SCAN+rVV10": {"on_each_member's_sign": {"agree": 2, "disagree": 0}, "on_each_pair's_order": {"agree": 1, "disagree": 0}, "mean_difference": -0.119, "mean_absolute_difference_as_percent_of_the_mean_size": 13.0, "mean_absolute_difference_in_changes_between_members_as_percent_of_their_mean_size": 40.4}, "RPBE against r²SCAN+rVV10": {"on_each_member's_sign": {"agree": 2, "disagree": 0}, "on_each_pair's_order": {"agree": 1, "disagree": 0}, "mean_difference": -0.199, "mean_absolute_difference_as_percent_of_the_mean_size": 21.9, "mean_absolute_difference_in_changes_between_members_as_percent_of_their_mean_size": 38.9}}}]}